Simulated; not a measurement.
{"formula": "Ba2NiAuN", "space_group": "P4/mmm", "property": "relaxed structure and formation energy", "method": {"name": "r²SCAN", "program": "dft", "known_error": "On compounds other than oxides and halides in our tests, it missed measured formation enthalpies by 0.06 eV per atom and volumes by 1.6% on average. Its competing phases and elements may have used any of our builds. Put on one zero, their energies agreed within 0.13 meV per atom in nine of ten, but about one magnetic run in fifty ended in another state."}, "notes": ["A learned potential took the relaxation's first steps, and DFT finished it. No distortion of lower symmetry was looked for, except any that an order of spins or orbitals brings, so the crystal may be unstable against one.", "The values with spin–orbit coupling rest on a further run, with no atom moved. All the others leave it out.", "The hull is built from a list of measured and predicted phases of these elements, in the same method. Most of those were relaxed by a learned potential and then loosely by DFT, which in a few left the potential's cell as it was.", "In our tests the cohesive energies of 22 transition metals missed by 0.4 eV per atom on average, and a compound carries its elements' errors in proportion.", "The states at the Fermi level are averaged over about 0.1 eV.", "Our list of phases has no other structure of this formula, so none was compared."], "structure": {"cell": {"a": 5.756, "c": 3.569}, "sites": [["Ba", "2e", 0, 0.5, 0.5], ["Ni", "1a", 0, 0, 0], ["Au", "1c", 0.5, 0.5, 0], ["N", "1b", 0, 0, 0.5]], "relaxed_in": "r²SCAN", "before_relaxation": {"source": "a calculated one from the Alexandria database", "space_group": "P4/mmm", "cell": {"a": 5.811, "c": 3.613}, "sites": [["Ba", "2e", 0, 0.5, 0.5], ["Ni", "1a", 0, 0, 0], ["Au", "1c", 0.5, 0.5, 0], ["N", "1b", 0, 0, 0.5]]}}, "values": {"formation_energy_eV_per_atom": -0.635, "energy_above_hull_meV_per_atom": 32, "cohesive_energy_eV_per_atom": 4.02, "band_gap_eV": 0.0, "states_at_fermi_level_per_eV_per_atom": 0.44, "unenhanced_sommerfeld_coefficient_mJ_per_K2_per_mol_of_atoms": 1.05, "density_g_per_cm3": 7.64, "volume_Å3_per_atom": 23.65, "magnetic_order": "none", "formation_energy_with_spin_orbit_eV_per_atom": -0.628, "band_gap_with_spin_orbit_eV": 0.0, "states_at_fermi_level_with_spin_orbit_per_eV_per_atom": 0.45, "dimensions_of_bonding": 3, "is_polar": false, "nearest_neighbours_Å": {"Ni–N": 1.78, "Ba–N": 2.88, "Ba–Au": 3.39}, "neighbours": {"Ba": "2 N at 2.88 Å (180° apart), 4 Ni at 3.39 Å and 4 Au at 3.39 Å", "Ni": "2 N at 1.78 Å (180° apart) and 8 Ba at 3.39 Å", "Au": "8 Ba at 3.39 Å and 2 Au at 3.57 Å", "N": "2 Ni at 1.78 Å (180° apart) and 4 Ba at 2.88 Å [NNi₂Ba₄ octahedron]"}, "shortest_distances_of_other_pairs_Å": {"Ba–Ba": 3.57, "Ni–Ni": 3.57}, "lowest_mixture_of_other_formulas": [{"formula": "BaNiN", "space_group": "Pnma", "share_of_atoms": 0.6, "formation_energy_eV_per_atom": -0.586, "structure_is_from": "the Materials Project"}, {"formula": "BaAu", "space_group": "Pnma", "share_of_atoms": 0.4, "formation_energy_eV_per_atom": -0.789, "structure_is_from": "the Materials Project"}], "energy_above_that_mixture_meV_per_atom": 32}, "notes_on_the_results": {"notes": ["The formation energy is relative to bcc Ba, ferromagnetic fcc Ni, fcc Au and N₂ molecules.", "Weak moments appear on a coarse mesh of k-points, but not on the finest."]}, "run_times": {"relaxation_and_ground_state": ["The learned potential PET-OMat, first guess at the structure, which DFT may not use (5 atoms): 13 s on 4 vCPUs (Intel Xeon).", "r²SCAN single point, 17 runs: from 8 s (5 atoms, 252 k-points, light settings) to 31 s (10 atoms, 160 k-points, spin-polarised, light settings) on 4 vCPUs (Intel Xeon), summing to 5.8 min.", "r²SCAN single point (20 atoms, 96 k-points, spin-polarised, light settings): 30 s on 16 vCPUs (AMD EPYC).", "r²SCAN relaxation, 3 runs (5 atoms, 350 k-points): from 23 s to 33 s (both of those: spin-polarised, 4 steps) on 4 vCPUs (Intel Xeon), summing to 81 s.", "r²SCAN relaxation, 2 runs (10 atoms, 160 k-points, spin-polarised, 4 steps): 14 to 16 s each on 16 vCPUs (AMD EPYC).", "r²SCAN single point with band energies (5 atoms, 350 k-points, bands at 188 k-points): 22 s on 4 vCPUs (Intel Xeon).", "r²SCAN single point with density of states (5 atoms, 200 k-points, 1,600-point k-mesh for the density of states): 22 s on 4 vCPUs (Intel Xeon).", "r²SCAN+SOC single point with density of states (5 atoms, 200 k-points, 1,600-point k-mesh for the density of states): 26 s on 16 vCPUs (Intel Xeon).", "Together these used 55 vCPU-minutes."]}}